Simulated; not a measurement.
{"formula": "Co2Rh", "space_group": "C2/m", "property": "plasma frequency and Fermi velocity", "method": {"name": "r²SCAN", "program": "The DFT code and BoltzTraP2 26.3.1", "known_error": "In our tests on 28 metals, its plasma frequencies missed the measured ones by 13% in the median and were mostly too high, most of all in the magnets Fe and FeSn, at 1.7 and 2.6 times the measured."}, "notes": ["BoltzTraP2 interpolated the bands from 2324 irreducible k-points. The sums over the Fermi surface are at 300 K, without spin–orbit coupling. The plasma frequency is Drude's, unscreened. All electrons are taken to have one mean free path λ, which isn't calculated. Correlations that make electrons heavier are left out.", "These are the figures of the magnetic order that is given, and can change much with that order.", "The remaining notes are on the crystal's structure and ground state.", "r²SCAN puts the magnetic metals Cr, Fe and Co too low in energy beside many of their compounds, so one that has been made can seem unstable, most of all where that element is among its competing phases.", "r²SCAN can give a metal moments that are too large, or that the real one lacks, and can choose the wrong order."], "caution": "The crystal's structure or ground state is in some doubt; see the notes after the results.", "values": {"plasma_frequency_eV": 5.47, "rms_fermi_velocity_1e5_m_per_s": 4.17, "resistivity_times_mean_free_path_1e-16_ohm_m2": 8.81, "lowest_plasma_frequency_eV": 4.97, "highest_plasma_frequency_eV": 6.03, "resistivity_times_mean_free_path_along_best_axis_1e-16_ohm_m2": 6.43, "resistivity_times_mean_free_path_along_worst_axis_1e-16_ohm_m2": 12.0, "spin_polarisation_of_current_percent": 46}, "structure": {"cell": {"a": 9.15, "b": 2.752, "c": 6.073, "beta": 108.82}, "sites": [["Co", "4i", 0.0259, 0, 0.2495], ["Co", "4i", 0.346, 0, 0.9589], ["Rh", "4i", 0.3323, 0, 0.3851]], "relaxed_in": "r²SCAN", "starting_structure": "a calculated one from the Alexandria database"}, "ground_state": {"method": "r²SCAN", "program": "dft", "energy_above_hull_meV_per_atom": 10, "magnetic_order": "ferromagnetic"}, "notes_on_the_results": {"notes": ["The plasma frequency is 6.03 eV along b, 5.36 at 5° from the normal to the bc plane and 4.97 at 5° from c, with a root mean square of 5.47.", "The resistivity times λ is 6.43 × 10⁻¹⁶ Ω m² along b, 9.82 along a and 12.0 normal to the ab plane, with a harmonic mean of 8.81.", "The mean plasma frequency is 4.68 eV for the majority spin and 2.84 eV for the minority spin, which add in squares. In these sums the two spins have 0.15 and 0.64 states per eV and atom, with root-mean-square velocities of 8.18 and 2.40 × 10⁵ m/s. With one relaxation time, the current's spin polarisation is 46%, in favour of the majority spin.", "The remaining notes are on the crystal's structure and ground state.", "The ground state leaves out spin–orbit coupling, which is strong on Rh, and can change or remove the moments, and with them the order and any gap."]}, "run_times": {"this_property": ["r²SCAN single point with band energies, 9 runs (6 atoms, 1,440 k-points, spin-polarised): from 23 s (bands at 300 k-points) to 31 s (bands at 320 k-points) on 16 vCPUs (AMD EPYC), summing to 3.9 min.", "BoltzTraP2, band interpolation and Boltzmann transport, 3 runs (6 atoms): from 31 s (17 bands, 757 irreducible k-points) to 59 s (17 bands, 2,324 irreducible k-points) on 4 vCPUs (AMD EPYC), summing to 2.1 min.", "Together these used 70 vCPU-minutes."]}}